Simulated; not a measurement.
{"material": "amorphous Ge₂Nd₂O₇ on 4H-SiC", "family": "amorphous insulators on GaN and silicon carbide", "design": {"channel": "4H-SiC", "host": "Ge", "guest": "Nd", "share": 0.5, "nitrogen": 0}, "what": "one periodic stack of amorphous Ge₂Nd₂O₇ and 4H-SiC(0001), with two interfaces", "formula": "Nd18C120Ge18H24O75Si120", "method": "Quenched from the melt with the learned potential PET-MAD, and partly relaxed in r²SCAN (our DFT code) with the channel's inner planes held. The barriers use this stack's line-up, HSE06 edges for the channel, and dielectric-dependent PBE0 edges for the vibrating glass. The channel is two mirrored halves, whose backs are capped with hydrogen and face each other across a gap.", "check_against_measurements": {"summary": "Barriers for holes were compared with 18 photoemission values from three groups, mostly of simple oxides on GaN. A change of insulator within one group's values was 0.63 eV off, against 1.03 eV for predicting no change, but among the metal oxides alone it was hardly better than predicting no change. Barriers for electrons failed the same check (1.6 eV off, no better than no change), and oxynitrides, the interface's own dipole and the other properties are unchecked.", "properties": {"barrier for holes": {"bar": "missed, with an error in a change of 0.63 eV, where 0.5 was allowed and predicting no change gives 1.03", "least_change_taken_as_resolved": "0.65 eV"}}, "failed": {"barrier for electrons": "an error in a change of 1.63 eV, against a bar of 0.50 and 1.60 for predicting no change"}}, "known_limit": "Against 12 measured cases on GaN and SiC, ten of this method's conduction edges were within about 0.8 eV, as often high as low. MgO's was about 3 eV too low, and that of an oxide of Al and Ti 1.5 eV too high. So a change in the barrier for electrons between insulators was no better than predicting none. Where our DFT code holds a lanthanide's 4f shell in the core, it uses pslibrary's PAW files with an added f projector. That projector was set by agreement with VASP, so a repeat in VASP isn't wholly independent.", "caveats": ["The learned potential treated Nd as La. DFT has Nd with its 4f shell in the core, so the edges leave out any 4f levels.", "By our own rule, a cell is partly crystallised if its cations' strongest Bragg peak is over half a perfect crystal's. Glassy ones have 0.15 to 0.4 of it, and some lie between.", "The hybrid's gaps of these glasses can miss those of real films by about 2 eV either way. Silica's is 9.9 eV against a measured 8.9 (Afanas'ev and Stesmans, 2000), and MgO's barriers on GaN are 2.3 eV for holes and 0.1 for electrons, against a measured 1.2 and 2.8 (Supardan and colleagues, 2019)."], "quench_ps": 14.4, "partly_crystallised": false, "strongest_bragg_peak_of_the_cations": 0.262, "barriers_ev": {"electrons": null, "holes": null}, "r2scan_gap_at_one_k_point_ev": 0.02, "largest_force_left_ev_angstrom": 0.096, "structure_from_learned_potential": {"lattice_angstrom": [[9.228, 5.328, 0.0], [-9.228, 5.328, 0.0], [0.0, 0.0, 45.522]], "sites_fractional": [["Si", 0.9991, 0.4996, 0.6038], ["Si", 0.164, 0.8352, 0.6018], ["Si", 0.001, 0.004, 0.6008], ["Si", 0.1643, 0.335, 0.6002], ["Si", 0.3343, 0.674, 0.6044], ["Si", 0.3309, 0.1729, 0.6008], ["Si", 0.499, 0.504, 0.6015], ["Si", 0.6672, 0.8367, 0.6024], ["Si", 0.5012, 0.0039, 0.6049], ["Si", 0.6662, 0.3359, 0.604], ["Si", 0.836, 0.6728, 0.603], ["Si", 0.8322, 0.1664, 0.6023], ["C", 0.1655, 0.6681, 0.5891], ["C", 0.3331, 0.0035, 0.5894], ["C", 0.1651, 0.1693, 0.5866], ["C", 0.3331, 0.505, 0.5884], ["C", 0.5003, 0.8376, 0.589], ["C", 0.5012, 0.3376, 0.5882], ["C", 0.6676, 0.6685, 0.5888], ["C", 0.8336, 0.0014, 0.5878], ["C", 0.6657, 0.1695, 0.589], ["C", 0.8334, 0.5034, 0.5897], ["C", 0.9992, 0.8358, 0.5875], ["C", 0.9982, 0.3349, 0.588], ["Si", 0.1665, 0.6666, 0.5474], ["Si", 0.3337, 0.0004, 0.5474], ["Si", 0.1661, 0.1668, 0.546], ["Si", 0.3335, 0.5015, 0.5469], ["Si", 0.4998, 0.8344, 0.5475], ["Si", 0.5007, 0.3341, 0.5468], ["Si", 0.6669, 0.6667, 0.547], ["Si", 0.8331, 0.0002, 0.5467], ["Si", 0.666, 0.1669, 0.5475], ["Si", 0.8333, 0.5005, 0.5476], ["Si", 0.9996, 0.8333, 0.5465], ["Si", 0.9993, 0.3337, 0.5468], ["C", 0.1667, 0.5, 0.533], ["C", 0.3333, 0.8333, 0.533], ["C", 0.1667, 1.0, 0.533], ["C", 0.3333, 0.3333, 0.533], ["C", 0.5, 0.6667, 0.533], ["C", 0.5, 0.1667, 0.533], ["C", 0.6667, 0.5, 0.533], ["C", 0.8333, 0.8333, 0.533], ["C", 0.6667, 1.0, 0.533], ["C", 0.8333, 0.3333, 0.533], ["C", 0.0, 0.6667, 0.533], ["C", 0.0, 0.1667, 0.533], ["Si", 0.1667, 0.5, 0.4914], ["Si", 0.3333, 0.8333, 0.4914], ["Si", 0.1667, 1.0, 0.4914], ["Si", 0.3333, 0.3333, 0.4914], ["Si", 0.5, 0.6667, 0.4914], ["Si", 0.5, 0.1667, 0.4914], ["Si", 0.6667, 0.5, 0.4914], ["Si", 0.8333, 0.8333, 0.4914], ["Si", 0.6667, 1.0, 0.4914], ["Si", 0.8333, 0.3333, 0.4914], ["Si", 0.0, 0.6667, 0.4914], ["Si", 0.0, 0.1667, 0.4914], ["C", 0.1667, 0.6667, 0.4775], ["C", 0.3333, 0.0, 0.4775], ["C", 0.1667, 0.1667, 0.4775], ["C", 0.3333, 0.5, 0.4775], ["C", 0.5, 0.8333, 0.4775], ["C", 0.5, 0.3333, 0.4775], ["C", 0.6667, 0.6667, 0.4775], ["C", 0.8333, 0.0, 0.4775], ["C", 0.6667, 0.1667, 0.4775], ["C", 0.8333, 0.5, 0.4775], ["C", 0.0, 0.8333, 0.4775], ["C", 0.0, 0.3333, 0.4775], ["Si", 0.1667, 0.6667, 0.4361], ["Si", 0.3333, 0.0, 0.4361], ["Si", 0.1667, 0.1667, 0.4361], ["Si", 0.3333, 0.5, 0.4361], ["Si", 0.5, 0.8333, 0.4361], ["Si", 0.5, 0.3333, 0.4361], ["Si", 0.6667, 0.6667, 0.4361], ["Si", 0.8333, 0.0, 0.4361], ["Si", 0.6667, 0.1667, 0.4361], ["Si", 0.8333, 0.5, 0.4361], ["Si", 0.0, 0.8333, 0.4361], ["Si", 0.0, 0.3333, 0.4361], ["C", 1.0, 0.5, 0.4224], ["C", 0.1667, 0.8333, 0.4224], ["C", 0.0, 0.0, 0.4224], ["C", 0.1667, 0.3333, 0.4224], ["C", 0.3333, 0.6667, 0.4224], ["C", 0.3333, 0.1667, 0.4224], ["C", 0.5, 0.5, 0.4224], ["C", 0.6667, 0.8333, 0.4224], ["C", 0.5, 1.0, 0.4224], ["C", 0.6667, 0.3333, 0.4224], ["C", 0.8333, 0.6667, 0.4224], ["C", 0.8333, 0.1667, 0.4224], ["Si", 1.0, 0.5, 0.3808], ["Si", 0.1667, 0.8333, 0.3808], ["Si", 0.0, 0.0, 0.3808], ["Si", 0.1667, 0.3333, 0.3808], ["Si", 0.3333, 0.6667, 0.3808], ["Si", 0.3333, 0.1667, 0.3808], ["Si", 0.5, 0.5, 0.3808], ["Si", 0.6667, 0.8333, 0.3808], ["Si", 0.5, 1.0, 0.3808], ["Si", 0.6667, 0.3333, 0.3808], ["Si", 0.8333, 0.6667, 0.3808], ["Si", 0.8333, 0.1667, 0.3808], ["C", 0.1667, 0.6667, 0.3669], ["C", 0.3333, 0.0, 0.3669], ["C", 0.1667, 0.1667, 0.3669], ["C", 0.3333, 0.5, 0.3669], ["C", 0.5, 0.8333, 0.3669], ["C", 0.5, 0.3333, 0.3669], ["C", 0.6667, 0.6667, 0.3669], ["C", 0.8333, 0.0, 0.3669], ["C", 0.6667, 0.1667, 0.3669], ["C", 0.8333, 0.5, 0.3669], ["C", 0.0, 0.8333, 0.3669], ["C", 0.0, 0.3333, 0.3669], ["H", 0.1667, 0.6667, 0.3434], ["H", 0.3333, 0.0, 0.3434], ["H", 0.1667, 0.1667, 0.3434], ["H", 0.3333, 0.5, 0.3434], ["H", 0.5, 0.8333, 0.3434], ["H", 0.5, 0.3333, 0.3434], ["H", 0.6667, 0.6667, 0.3434], ["H", 0.8333, 0.0, 0.3434], ["H", 0.6667, 0.1667, 0.3434], ["H", 0.8333, 0.5, 0.3434], ["H", 0.0, 0.8333, 0.3434], ["H", 0.0, 0.3333, 0.3434], ["Si", 0.0006, 0.4997, 0.0005], ["Si", 0.1657, 0.8338, 0.0002], ["Si", 0.0016, 0.9986, 0.0008], ["Si", 0.1672, 0.3341, 0.9992], ["Si", 0.3404, 0.671, 0.999], ["Si", 0.3308, 0.1634, 0.9984], ["Si", 0.5006, 0.4986, 0.9985], ["Si", 0.6729, 0.8384, 0.0008], ["Si", 0.5028, 0.9978, 1.0], ["Si", 0.6607, 0.3274, 0.0003], ["Si", 0.8331, 0.6645, 0.0005], ["Si", 0.8308, 0.1692, 0.001], ["C", 0.1698, 0.668, 0.0129], ["C", 0.3347, 0.9993, 0.013], ["C", 0.1681, 0.1669, 0.0136], ["C", 0.3345, 0.5018, 0.0131], ["C", 0.5037, 0.8342, 0.0144], ["C", 0.4954, 0.3306, 0.0136], ["C", 0.668, 0.6675, 0.0132], ["C", 0.837, 0.0031, 0.0145], ["C", 0.6634, 0.1639, 0.0151], ["C", 0.832, 0.4975, 0.0138], ["C", 0.9992, 0.8309, 0.0146], ["C", 0.0012, 0.3349, 0.0141], ["Si", 0.1675, 0.6669, 0.0549], ["Si", 0.3339, 0.0005, 0.0549], ["Si", 0.1675, 0.1672, 0.055], ["Si", 0.3335, 0.5003, 0.0546], ["Si", 0.5006, 0.8335, 0.0554], ["Si", 0.4983, 0.3324, 0.0548], ["Si", 0.6667, 0.6666, 0.055], ["Si", 0.834, 0.0006, 0.0555], ["Si", 0.6656, 0.1659, 0.0556], ["Si", 0.833, 0.4994, 0.0552], ["Si", 0.9997, 0.8328, 0.0556], ["Si", 0.0004, 0.3337, 0.0552], ["C", 0.1667, 0.5, 0.069], ["C", 0.3333, 0.8333, 0.069], ["C", 0.1667, 1.0, 0.069], ["C", 0.3333, 0.3333, 0.069], ["C", 0.5, 0.6667, 0.069], ["C", 0.5, 0.1667, 0.069], ["C", 0.6667, 0.5, 0.069], ["C", 0.8333, 0.8333, 0.069], ["C", 0.6667, 1.0, 0.069], ["C", 0.8333, 0.3333, 0.069], ["C", 0.0, 0.6667, 0.069], ["C", 0.0, 0.1667, 0.069], ["Si", 0.1667, 0.5, 0.1106], ["Si", 0.3333, 0.8333, 0.1106], ["Si", 0.1667, 1.0, 0.1106], ["Si", 0.3333, 0.3333, 0.1106], ["Si", 0.5, 0.6667, 0.1106], ["Si", 0.5, 0.1667, 0.1106], ["Si", 0.6667, 0.5, 0.1106], ["Si", 0.8333, 0.8333, 0.1106], ["Si", 0.6667, 1.0, 0.1106], ["Si", 0.8333, 0.3333, 0.1106], ["Si", 0.0, 0.6667, 0.1106], ["Si", 0.0, 0.1667, 0.1106], ["C", 0.1667, 0.6667, 0.1245], ["C", 0.3333, 0.0, 0.1245], ["C", 0.1667, 0.1667, 0.1245], ["C", 0.3333, 0.5, 0.1245], ["C", 0.5, 0.8333, 0.1245], ["C", 0.5, 0.3333, 0.1245], ["C", 0.6667, 0.6667, 0.1245], ["C", 0.8333, 0.0, 0.1245], ["C", 0.6667, 0.1667, 0.1245], ["C", 0.8333, 0.5, 0.1245], ["C", 0.0, 0.8333, 0.1245], ["C", 0.0, 0.3333, 0.1245], ["Si", 0.1667, 0.6667, 0.1659], ["Si", 0.3333, 0.0, 0.1659], ["Si", 0.1667, 0.1667, 0.1659], ["Si", 0.3333, 0.5, 0.1659], ["Si", 0.5, 0.8333, 0.1659], ["Si", 0.5, 0.3333, 0.1659], ["Si", 0.6667, 0.6667, 0.1659], ["Si", 0.8333, 0.0, 0.1659], ["Si", 0.6667, 0.1667, 0.1659], ["Si", 0.8333, 0.5, 0.1659], ["Si", 0.0, 0.8333, 0.1659], ["Si", 0.0, 0.3333, 0.1659], ["C", 1.0, 0.5, 0.1796], ["C", 0.1667, 0.8333, 0.1796], ["C", 0.0, 0.0, 0.1796], ["C", 0.1667, 0.3333, 0.1796], ["C", 0.3333, 0.6667, 0.1796], ["C", 0.3333, 0.1667, 0.1796], ["C", 0.5, 0.5, 0.1796], ["C", 0.6667, 0.8333, 0.1796], ["C", 0.5, 1.0, 0.1796], ["C", 0.6667, 0.3333, 0.1796], ["C", 0.8333, 0.6667, 0.1796], ["C", 0.8333, 0.1667, 0.1796], ["Si", 1.0, 0.5, 0.2212], ["Si", 0.1667, 0.8333, 0.2212], ["Si", 0.0, 0.0, 0.2212], ["Si", 0.1667, 0.3333, 0.2212], ["Si", 0.3333, 0.6667, 0.2212], ["Si", 0.3333, 0.1667, 0.2212], ["Si", 0.5, 0.5, 0.2212], ["Si", 0.6667, 0.8333, 0.2212], ["Si", 0.5, 1.0, 0.2212], ["Si", 0.6667, 0.3333, 0.2212], ["Si", 0.8333, 0.6667, 0.2212], ["Si", 0.8333, 0.1667, 0.2212], ["C", 0.1667, 0.6667, 0.2351], ["C", 0.3333, 0.0, 0.2351], ["C", 0.1667, 0.1667, 0.2351], ["C", 0.3333, 0.5, 0.2351], ["C", 0.5, 0.8333, 0.2351], ["C", 0.5, 0.3333, 0.2351], ["C", 0.6667, 0.6667, 0.2351], ["C", 0.8333, 0.0, 0.2351], ["C", 0.6667, 0.1667, 0.2351], ["C", 0.8333, 0.5, 0.2351], ["C", 0.0, 0.8333, 0.2351], ["C", 0.0, 0.3333, 0.2351], ["H", 0.1667, 0.6667, 0.2586], ["H", 0.3333, 0.0, 0.2586], ["H", 0.1667, 0.1667, 0.2586], ["H", 0.3333, 0.5, 0.2586], ["H", 0.5, 0.8333, 0.2586], ["H", 0.5, 0.3333, 0.2586], ["H", 0.6667, 0.6667, 0.2586], ["H", 0.8333, 0.0, 0.2586], ["H", 0.6667, 0.1667, 0.2586], ["H", 0.8333, 0.5, 0.2586], ["H", 0.0, 0.8333, 0.2586], ["H", 0.0, 0.3333, 0.2586], ["Ge", 0.8958, 0.0397, 0.7016], ["O", 0.0119, 0.0043, 0.6369], ["O", 0.5517, 0.4105, 0.8316], ["O", 0.1455, 0.8339, 0.6378], ["O", 0.7234, 0.0794, 0.7748], ["Ge", 0.1876, 0.367, 0.7095], ["Nd", 0.5412, 0.1854, 0.925], ["O", 0.0031, 0.5084, 0.9641], ["O", 0.5396, 0.7242, 0.9187], ["O", 0.192, 0.5664, 0.8981], ["O", 0.6429, 0.3099, 0.9659], ["O", 0.1417, 0.2975, 0.901], ["Nd", 0.9611, 0.1512, 0.9338], ["O", 0.0745, 0.9999, 0.9131], ["O", 0.0481, 0.2069, 0.6924], ["O", 0.8924, 0.2999, 0.8949], ["Nd", 0.5787, 0.1879, 0.7509], ["O", 0.7212, 0.7993, 0.7722], ["O", 0.0802, 0.321, 0.8473], ["O", 0.374, 0.7593, 0.8523], ["O", 0.3197, 0.0525, 0.733], ["O", 0.8896, 0.5694, 0.6946], ["O", 0.6656, 0.3409, 0.64], ["O", 0.3676, 0.692, 0.963], ["O", 0.6508, 0.7991, 0.8678], ["Ge", 0.9926, 0.8574, 0.6575], ["O", 0.591, 0.6375, 0.7111], ["O", 0.2733, 0.1836, 0.8215], ["O", 0.1634, 0.3327, 0.9638], ["O", 0.075, 0.3054, 0.7795], ["O", 0.8674, 0.8754, 0.6869], ["Ge", 0.551, 0.4227, 0.8705], ["Nd", 0.5103, 0.5618, 0.7578], ["Nd", 0.5412, 0.7961, 0.6767], ["O", 0.9399, 0.0247, 0.7401], ["Ge", 0.1022, 0.8098, 0.8098], ["O", 0.2823, 0.3553, 0.7389], ["Nd", 0.1477, 0.1364, 0.8658], ["O", 0.7567, 0.5433, 0.7553], ["O", 0.9745, 0.5198, 0.8617], ["Ge", 0.8175, 0.987, 0.7703], ["O", 0.4988, 0.0084, 0.6406], ["Ge", 0.135, 0.4781, 0.7637], ["O", 0.4653, 0.0924, 0.8069], ["O", 0.3166, 0.139, 0.9616], ["Ge", 0.6977, 0.9836, 0.8771], ["O", 0.8352, 0.6586, 0.9639], ["O", 0.6825, 0.0494, 0.8437], ["Ge", 0.8379, 0.5082, 0.7847], ["Ge", 0.3214, 0.3635, 0.6554], ["Ge", 0.307, 0.8794, 0.7325], ["O", 0.5057, 0.9825, 0.9633], ["Ge", 0.4572, 0.2505, 0.8113], ["O", 0.0077, 0.9919, 0.9654], ["Nd", 0.6541, 0.4967, 0.6806], ["O", 0.0544, 0.8895, 0.7803], ["O", 0.4557, 0.3104, 0.7749], ["O", 0.0885, 0.447, 0.725], ["O", 0.0521, 0.8779, 0.8452], ["Ge", 0.5323, 0.8448, 0.9438], ["O", 0.3255, 0.1959, 0.6362], ["Nd", 0.3825, 0.0853, 0.6754], ["Nd", 0.8846, 0.2508, 0.8148], ["Nd", 0.473, 0.88, 0.8037], ["O", 0.821, 0.1757, 0.9663], ["Nd", 0.1813, 0.1513, 0.7715], ["O", 0.8327, 0.162, 0.6374], ["O", 0.3049, 0.9679, 0.914], ["O", 0.9951, 0.4903, 0.6395], ["O", 0.423, 0.3024, 0.8966], ["O", 0.1043, 0.8775, 0.688], ["Nd", 0.1362, 0.6536, 0.6767], ["O", 0.4533, 0.9194, 0.7552], ["O", 0.9989, 0.7131, 0.9152], ["O", 0.7845, 0.4494, 0.9207], ["O", 0.5392, 0.6876, 0.8168], ["O", 0.154, 0.8343, 0.9643], ["O", 0.7179, 0.5849, 0.8777], ["O", 0.6834, 0.8578, 0.9646], ["Nd", 0.7927, 0.768, 0.9123], ["O", 0.7386, 0.0471, 0.7005], ["Nd", 0.9391, 0.7609, 0.7305], ["O", 0.1659, 0.3295, 0.6361], ["Ge", 0.1822, 0.9788, 0.9398], ["O", 0.3349, 0.6858, 0.6399], ["O", 0.382, 0.3106, 0.6859], ["Nd", 0.3494, 0.48, 0.9265], ["O", 0.5025, 0.4963, 0.9636], ["O", 0.4883, 0.5014, 0.6384], ["O", 0.0024, 0.5044, 0.7822], ["O", 0.365, 0.8571, 0.697], ["O", 0.3122, 0.6086, 0.7714], ["Ge", 0.4741, 0.6704, 0.853], ["Ge", 0.0763, 0.402, 0.8804], ["O", 0.8484, 0.6935, 0.64], ["Nd", 0.1788, 0.7673, 0.8786], ["O", 0.1377, 0.7292, 0.7363], ["Ge", 0.8241, 0.4213, 0.8841], ["O", 0.9194, 0.0362, 0.8037], ["O", 0.669, 0.8305, 0.6376], ["O", 0.425, 0.5091, 0.8707], ["O", 0.7238, 0.3313, 0.7957], ["O", 0.6122, 0.2554, 0.7017], ["O", 0.2816, 0.4877, 0.6813], ["Ge", 0.9233, 0.5833, 0.9426], ["O", 0.6457, 0.3045, 0.8737], ["Nd", 0.8175, 0.2887, 0.6732], ["Nd", 0.8031, 0.7929, 0.8247], ["O", 0.8955, 0.6454, 0.8113], ["O", 0.8713, 0.0124, 0.8867], ["O", 0.6193, 0.997, 0.9113]]}, "structure_after_r2scan": {"lattice_angstrom": [[9.228, 5.328, 0.0], [-9.228, 5.328, 0.0], [0.0, 0.0, 45.522]], "sites_fractional": [["Si", 0.0014, 0.4985, 0.6047], ["Si", 0.164, 0.8324, 0.6018], ["Si", 0.0023, 0.0028, 0.6013], ["Si", 0.167, 0.3338, 0.6009], ["Si", 0.3356, 0.6731, 0.6051], ["Si", 0.3322, 0.1702, 0.6017], ["Si", 0.5007, 0.503, 0.6021], ["Si", 0.6684, 0.8368, 0.6032], ["Si", 0.5014, 0.0041, 0.6052], ["Si", 0.6691, 0.3356, 0.6047], ["Si", 0.8368, 0.6719, 0.6033], ["Si", 0.8336, 0.1663, 0.6028], ["C", 0.1659, 0.6655, 0.5892], ["C", 0.3317, 0.0005, 0.5891], ["C", 0.1659, 0.1671, 0.5868], ["C", 0.334, 0.5035, 0.5887], ["C", 0.5, 0.8359, 0.5891], ["C", 0.5016, 0.3352, 0.5887], ["C", 0.6675, 0.6669, 0.5889], ["C", 0.8338, 0.9998, 0.5881], ["C", 0.6656, 0.1681, 0.589], ["C", 0.8344, 0.502, 0.5899], ["C", 0.9989, 0.834, 0.5874], ["C", 0.9995, 0.3331, 0.5883], ["Si", 0.167, 0.6664, 0.5476], ["Si", 0.3339, 0.0004, 0.5474], ["Si", 0.1667, 0.1669, 0.5463], ["Si", 0.334, 0.5018, 0.5472], ["Si", 0.5003, 0.8345, 0.5477], ["Si", 0.5013, 0.3342, 0.5472], ["Si", 0.6673, 0.667, 0.5473], ["Si", 0.8336, 0.0004, 0.547], ["Si", 0.6666, 0.1672, 0.5476], ["Si", 0.834, 0.5007, 0.5479], ["Si", 0.9999, 0.8335, 0.5466], ["Si", 0.0002, 0.3339, 0.5471], ["C", 0.1667, 0.5, 0.533], ["C", 0.3333, 0.8333, 0.533], ["C", 0.1667, 1.0, 0.533], ["C", 0.3333, 0.3333, 0.533], ["C", 0.5, 0.6667, 0.533], ["C", 0.5, 0.1667, 0.533], ["C", 0.6667, 0.5, 0.533], ["C", 0.8333, 0.8333, 0.533], ["C", 0.6667, 1.0, 0.533], ["C", 0.8333, 0.3333, 0.533], ["C", 0.0, 0.6667, 0.533], ["C", 0.0, 0.1667, 0.533], ["Si", 0.1667, 0.5, 0.4914], ["Si", 0.3333, 0.8333, 0.4914], ["Si", 0.1667, 1.0, 0.4914], ["Si", 0.3333, 0.3333, 0.4914], ["Si", 0.5, 0.6667, 0.4914], ["Si", 0.5, 0.1667, 0.4914], ["Si", 0.6667, 0.5, 0.4914], ["Si", 0.8333, 0.8333, 0.4914], ["Si", 0.6667, 1.0, 0.4914], ["Si", 0.8333, 0.3333, 0.4914], ["Si", 0.0, 0.6667, 0.4914], ["Si", 0.0, 0.1667, 0.4914], ["C", 0.1667, 0.6667, 0.4775], ["C", 0.3333, 0.0, 0.4775], ["C", 0.1667, 0.1667, 0.4775], ["C", 0.3333, 0.5, 0.4775], ["C", 0.5, 0.8333, 0.4775], ["C", 0.5, 0.3333, 0.4775], ["C", 0.6667, 0.6667, 0.4775], ["C", 0.8333, 0.0, 0.4775], ["C", 0.6667, 0.1667, 0.4775], ["C", 0.8333, 0.5, 0.4775], ["C", 0.0, 0.8333, 0.4775], ["C", 0.0, 0.3333, 0.4775], ["Si", 0.1667, 0.6667, 0.4361], ["Si", 0.3333, 0.0, 0.4361], ["Si", 0.1667, 0.1667, 0.4361], ["Si", 0.3333, 0.5, 0.4361], ["Si", 0.5, 0.8333, 0.4361], ["Si", 0.5, 0.3333, 0.4361], ["Si", 0.6667, 0.6667, 0.4361], ["Si", 0.8333, 0.0, 0.4361], ["Si", 0.6667, 0.1667, 0.4361], ["Si", 0.8333, 0.5, 0.4361], ["Si", 0.0, 0.8333, 0.4361], ["Si", 0.0, 0.3333, 0.4361], ["C", 1.0, 0.5, 0.4224], ["C", 0.1667, 0.8333, 0.4224], ["C", 0.0, 0.0, 0.4224], ["C", 0.1667, 0.3333, 0.4224], ["C", 0.3333, 0.6667, 0.4224], ["C", 0.3333, 0.1667, 0.4224], ["C", 0.5, 0.5, 0.4224], ["C", 0.6667, 0.8333, 0.4224], ["C", 0.5, 1.0, 0.4224], ["C", 0.6667, 0.3333, 0.4224], ["C", 0.8333, 0.6667, 0.4224], ["C", 0.8333, 0.1667, 0.4224], ["Si", 1.0, 0.5, 0.3808], ["Si", 0.1667, 0.8333, 0.3808], ["Si", 0.0, 0.0, 0.3808], ["Si", 0.1667, 0.3333, 0.3808], ["Si", 0.3333, 0.6667, 0.3808], ["Si", 0.3333, 0.1667, 0.3808], ["Si", 0.5, 0.5, 0.3808], ["Si", 0.6667, 0.8333, 0.3808], ["Si", 0.5, 1.0, 0.3808], ["Si", 0.6667, 0.3333, 0.3808], ["Si", 0.8333, 0.6667, 0.3808], ["Si", 0.8333, 0.1667, 0.3808], ["C", 0.1667, 0.6667, 0.3669], ["C", 0.3333, 0.0, 0.3669], ["C", 0.1667, 0.1667, 0.3669], ["C", 0.3333, 0.5, 0.3669], ["C", 0.5, 0.8333, 0.3669], ["C", 0.5, 0.3333, 0.3669], ["C", 0.6667, 0.6667, 0.3669], ["C", 0.8333, 0.0, 0.3669], ["C", 0.6667, 0.1667, 0.3669], ["C", 0.8333, 0.5, 0.3669], ["C", 0.0, 0.8333, 0.3669], ["C", 0.0, 0.3333, 0.3669], ["H", 0.1667, 0.6667, 0.3434], ["H", 0.3333, 0.0, 0.3434], ["H", 0.1667, 0.1667, 0.3434], ["H", 0.3333, 0.5, 0.3434], ["H", 0.5, 0.8333, 0.3434], ["H", 0.5, 0.3333, 0.3434], ["H", 0.6667, 0.6667, 0.3434], ["H", 0.8333, 0.0, 0.3434], ["H", 0.6667, 0.1667, 0.3434], ["H", 0.8333, 0.5, 0.3434], ["H", 0.0, 0.8333, 0.3434], ["H", 0.0, 0.3333, 0.3434], ["Si", 0.0006, 0.4994, 0.0001], ["Si", 0.1648, 0.8325, 1.0], ["Si", 0.9989, 0.9971, 0.0003], ["Si", 0.1673, 0.3335, 0.9987], ["Si", 0.339, 0.6695, 0.9985], ["Si", 0.3304, 0.1613, 0.9976], ["Si", 0.5002, 0.4977, 0.9975], ["Si", 0.6719, 0.837, 0.0], ["Si", 0.5018, 0.9968, 0.9994], ["Si", 0.6604, 0.3263, 0.9996], ["Si", 0.832, 0.6633, 0.9998], ["Si", 0.8312, 0.1684, 0.0], ["C", 0.1689, 0.6668, 0.0128], ["C", 0.3339, 0.9979, 0.0128], ["C", 0.167, 0.1652, 0.013], ["C", 0.3335, 0.5002, 0.0128], ["C", 0.5025, 0.8327, 0.0138], ["C", 0.4941, 0.3292, 0.0132], ["C", 0.6668, 0.6659, 0.0126], ["C", 0.8345, 0.0011, 0.0143], ["C", 0.663, 0.1626, 0.0146], ["C", 0.8307, 0.496, 0.0133], ["C", 0.9977, 0.8294, 0.0142], ["C", 0.0007, 0.3338, 0.0136], ["Si", 0.1677, 0.667, 0.0547], ["Si", 0.3341, 0.0004, 0.0547], ["Si", 0.1676, 0.1671, 0.0546], ["Si", 0.3338, 0.5004, 0.0544], ["Si", 0.5008, 0.8336, 0.0551], ["Si", 0.4985, 0.3324, 0.0546], ["Si", 0.6668, 0.6667, 0.0546], ["Si", 0.8338, 0.0006, 0.0552], ["Si", 0.666, 0.166, 0.0553], ["Si", 0.8329, 0.4993, 0.0549], ["Si", 0.9995, 0.8327, 0.0553], ["Si", 0.0006, 0.3338, 0.0549], ["C", 0.1667, 0.5, 0.069], ["C", 0.3333, 0.8333, 0.069], ["C", 0.1667, 1.0, 0.069], ["C", 0.3333, 0.3333, 0.069], ["C", 0.5, 0.6667, 0.069], ["C", 0.5, 0.1667, 0.069], ["C", 0.6667, 0.5, 0.069], ["C", 0.8333, 0.8333, 0.069], ["C", 0.6667, 1.0, 0.069], ["C", 0.8333, 0.3333, 0.069], ["C", 0.0, 0.6667, 0.069], ["C", 0.0, 0.1667, 0.069], ["Si", 0.1667, 0.5, 0.1106], ["Si", 0.3333, 0.8333, 0.1106], ["Si", 0.1667, 1.0, 0.1106], ["Si", 0.3333, 0.3333, 0.1106], ["Si", 0.5, 0.6667, 0.1106], ["Si", 0.5, 0.1667, 0.1106], ["Si", 0.6667, 0.5, 0.1106], ["Si", 0.8333, 0.8333, 0.1106], ["Si", 0.6667, 1.0, 0.1106], ["Si", 0.8333, 0.3333, 0.1106], ["Si", 0.0, 0.6667, 0.1106], ["Si", 0.0, 0.1667, 0.1106], ["C", 0.1667, 0.6667, 0.1245], ["C", 0.3333, 0.0, 0.1245], ["C", 0.1667, 0.1667, 0.1245], ["C", 0.3333, 0.5, 0.1245], ["C", 0.5, 0.8333, 0.1245], ["C", 0.5, 0.3333, 0.1245], ["C", 0.6667, 0.6667, 0.1245], ["C", 0.8333, 0.0, 0.1245], ["C", 0.6667, 0.1667, 0.1245], ["C", 0.8333, 0.5, 0.1245], ["C", 0.0, 0.8333, 0.1245], ["C", 0.0, 0.3333, 0.1245], ["Si", 0.1667, 0.6667, 0.1659], ["Si", 0.3333, 0.0, 0.1659], ["Si", 0.1667, 0.1667, 0.1659], ["Si", 0.3333, 0.5, 0.1659], ["Si", 0.5, 0.8333, 0.1659], ["Si", 0.5, 0.3333, 0.1659], ["Si", 0.6667, 0.6667, 0.1659], ["Si", 0.8333, 0.0, 0.1659], ["Si", 0.6667, 0.1667, 0.1659], ["Si", 0.8333, 0.5, 0.1659], ["Si", 0.0, 0.8333, 0.1659], ["Si", 0.0, 0.3333, 0.1659], ["C", 1.0, 0.5, 0.1796], ["C", 0.1667, 0.8333, 0.1796], ["C", 0.0, 0.0, 0.1796], ["C", 0.1667, 0.3333, 0.1796], ["C", 0.3333, 0.6667, 0.1796], ["C", 0.3333, 0.1667, 0.1796], ["C", 0.5, 0.5, 0.1796], ["C", 0.6667, 0.8333, 0.1796], ["C", 0.5, 1.0, 0.1796], ["C", 0.6667, 0.3333, 0.1796], ["C", 0.8333, 0.6667, 0.1796], ["C", 0.8333, 0.1667, 0.1796], ["Si", 1.0, 0.5, 0.2212], ["Si", 0.1667, 0.8333, 0.2212], ["Si", 0.0, 0.0, 0.2212], ["Si", 0.1667, 0.3333, 0.2212], ["Si", 0.3333, 0.6667, 0.2212], ["Si", 0.3333, 0.1667, 0.2212], ["Si", 0.5, 0.5, 0.2212], ["Si", 0.6667, 0.8333, 0.2212], ["Si", 0.5, 1.0, 0.2212], ["Si", 0.6667, 0.3333, 0.2212], ["Si", 0.8333, 0.6667, 0.2212], ["Si", 0.8333, 0.1667, 0.2212], ["C", 0.1667, 0.6667, 0.2351], ["C", 0.3333, 0.0, 0.2351], ["C", 0.1667, 0.1667, 0.2351], ["C", 0.3333, 0.5, 0.2351], ["C", 0.5, 0.8333, 0.2351], ["C", 0.5, 0.3333, 0.2351], ["C", 0.6667, 0.6667, 0.2351], ["C", 0.8333, 0.0, 0.2351], ["C", 0.6667, 0.1667, 0.2351], ["C", 0.8333, 0.5, 0.2351], ["C", 0.0, 0.8333, 0.2351], ["C", 0.0, 0.3333, 0.2351], ["H", 0.1667, 0.6667, 0.2586], ["H", 0.3333, 0.0, 0.2586], ["H", 0.1667, 0.1667, 0.2586], ["H", 0.3333, 0.5, 0.2586], ["H", 0.5, 0.8333, 0.2586], ["H", 0.5, 0.3333, 0.2586], ["H", 0.6667, 0.6667, 0.2586], ["H", 0.8333, 0.0, 0.2586], ["H", 0.6667, 0.1667, 0.2586], ["H", 0.8333, 0.5, 0.2586], ["H", 0.0, 0.8333, 0.2586], ["H", 0.0, 0.3333, 0.2586], ["Ge", 0.8925, 0.0297, 0.7012], ["O", 0.0126, 0.999, 0.6371], ["O", 0.5571, 0.4074, 0.8326], ["O", 0.1397, 0.8217, 0.6374], ["O", 0.7224, 0.0709, 0.7749], ["Ge", 0.1811, 0.3564, 0.7101], ["Nd", 0.5346, 0.1763, 0.9248], ["O", 0.0056, 0.5107, 0.9638], ["O", 0.5311, 0.7216, 0.9174], ["O", 0.1854, 0.5572, 0.8972], ["O", 0.6361, 0.3042, 0.9653], ["O", 0.1444, 0.2962, 0.9011], ["Nd", 0.9713, 0.1497, 0.9345], ["O", 0.0828, 0.0037, 0.9134], ["O", 0.038, 0.2021, 0.6916], ["O", 0.888, 0.2798, 0.8945], ["Nd", 0.5782, 0.1791, 0.7525], ["O", 0.7184, 0.7875, 0.7718], ["O", 0.0737, 0.3009, 0.8471], ["O", 0.3796, 0.7626, 0.8535], ["O", 0.3359, 0.0495, 0.7312], ["O", 0.8982, 0.5714, 0.6931], ["O", 0.6726, 0.3411, 0.6406], ["O", 0.3638, 0.6877, 0.9623], ["O", 0.6591, 0.7984, 0.8681], ["Ge", 0.9955, 0.8525, 0.658], ["O", 0.5874, 0.6286, 0.7095], ["O", 0.2741, 0.1792, 0.8217], ["O", 0.1658, 0.334, 0.9631], ["O", 0.0707, 0.3008, 0.7789], ["O", 0.8742, 0.8665, 0.6877], ["Ge", 0.5465, 0.4154, 0.8717], ["Nd", 0.5103, 0.5517, 0.7563], ["Nd", 0.5381, 0.7809, 0.6777], ["O", 0.9383, 0.0158, 0.7395], ["Ge", 0.1035, 0.8138, 0.8115], ["O", 0.276, 0.3335, 0.7379], ["Nd", 0.1576, 0.1363, 0.8676], ["O", 0.7719, 0.5495, 0.7541], ["O", 0.9676, 0.499, 0.8613], ["Ge", 0.8134, 0.9751, 0.7696], ["O", 0.4934, 0.009, 0.6403], ["Ge", 0.1364, 0.4753, 0.7633], ["O", 0.4798, 0.1004, 0.8068], ["O", 0.3177, 0.1336, 0.9606], ["Ge", 0.7021, 0.9823, 0.8783], ["O", 0.8314, 0.6544, 0.9629], ["O", 0.6948, 0.0454, 0.8434], ["Ge", 0.8504, 0.5124, 0.7841], ["Ge", 0.3271, 0.3584, 0.6566], ["Ge", 0.3165, 0.8736, 0.7327], ["O", 0.502, 0.9805, 0.9626], ["Ge", 0.4581, 0.2504, 0.8117], ["O", 0.9981, 0.988, 0.965], ["Nd", 0.6601, 0.4915, 0.6807], ["O", 0.0703, 0.8912, 0.7788], ["O", 0.4581, 0.3081, 0.7749], ["O", 0.0834, 0.4383, 0.7247], ["O", 0.0464, 0.8818, 0.8454], ["Ge", 0.5283, 0.843, 0.9431], ["O", 0.3265, 0.1871, 0.6371], ["Nd", 0.3948, 0.0868, 0.6774], ["Nd", 0.8858, 0.2415, 0.8138], ["Nd", 0.4834, 0.8887, 0.8068], ["O", 0.8226, 0.1712, 0.9653], ["Nd", 0.1759, 0.149, 0.7738], ["O", 0.8303, 0.1606, 0.6376], ["O", 0.3044, 0.9556, 0.9128], ["O", 0.9994, 0.4876, 0.6403], ["O", 0.4082, 0.2827, 0.8947], ["O", 0.1159, 0.8791, 0.6875], ["Nd", 0.1416, 0.66, 0.677], ["O", 0.4526, 0.9122, 0.758], ["O", 0.9948, 0.7085, 0.9144], ["O", 0.7879, 0.4339, 0.9213], ["O", 0.542, 0.6919, 0.8178], ["O", 0.152, 0.8304, 0.964], ["O", 0.7069, 0.5755, 0.8815], ["O", 0.6788, 0.8523, 0.9636], ["Nd", 0.7874, 0.7648, 0.9136], ["O", 0.733, 0.031, 0.698], ["Nd", 0.9517, 0.7612, 0.7305], ["O", 0.1728, 0.3255, 0.6364], ["Ge", 0.1869, 0.9722, 0.9388], ["O", 0.3356, 0.6825, 0.6405], ["O", 0.3997, 0.3092, 0.6857], ["Nd", 0.3438, 0.4829, 0.9264], ["O", 0.498, 0.4939, 0.9625], ["O", 0.492, 0.4985, 0.6389], ["O", 0.0225, 0.5225, 0.7828], ["O", 0.3762, 0.8523, 0.6971], ["O", 0.3194, 0.5947, 0.7675], ["Ge", 0.4786, 0.6709, 0.8544], ["Ge", 0.0715, 0.3896, 0.8796], ["O", 0.8467, 0.6902, 0.64], ["Nd", 0.1749, 0.7536, 0.8791], ["O", 0.1448, 0.7239, 0.7333], ["Ge", 0.8198, 0.4002, 0.8849], ["O", 0.921, 0.0285, 0.8022], ["O", 0.6686, 0.8291, 0.638], ["O", 0.4226, 0.5055, 0.8714], ["O", 0.741, 0.3318, 0.7929], ["O", 0.6248, 0.2553, 0.7023], ["O", 0.283, 0.4766, 0.6821], ["Ge", 0.9204, 0.5787, 0.942], ["O", 0.6388, 0.2928, 0.8753], ["Nd", 0.8249, 0.2891, 0.674], ["Nd", 0.8005, 0.7907, 0.8242], ["O", 0.897, 0.6491, 0.8107], ["O", 0.868, 0.0041, 0.8912], ["O", 0.6098, 0.9948, 0.9102]]}, "definitions": "The barrier for holes is the channel's valence edge less the insulator's, and that for electrons is the insulator's conduction edge less the channel's. By our own rule, the glass's valence edge passes over one filled level for every 20 anions, which in oxides usually puts it 0.2 to 0.7 eV under the highest, and with nitrogen can put it further. Its conduction edge passes over up to as many empty levels that are spread over fewer than ten atoms.", "notes_on_the_results": {"why_null": "Most of this design's stacks have no gap, so charge can cross their interfaces and pin the line-up. The mean barriers are left null, as are those of each stack with no gap."}, "run_times": ["r²SCAN and HSE06 on the channel's crystal in our DFT code (8 atoms): 8 s on 16 vCPUs (Intel Xeon).", "melt, quench and vibrations of the glass with PET-MAD, 6 runs (99 atoms): 1,148 to 1,833 s each on 4 vCPUs (AMD EPYC, Intel Xeon).", "r²SCAN relaxation of the glass in our DFT code, 6 runs (99 atoms): 255 to 538 s each on 16 vCPUs (AMD EPYC).", "levels of the glass in our DFT code, once with HSE06 and twice with dielectric-dependent PBE0, 6 runs (99 atoms): 263 to 742 s each on 16 vCPUs (AMD EPYC, Intel Xeon).", "melt and quench of the insulator on the channel with PET-MAD, 10 runs (279 atoms): 1,009 to 1,935 s each on 16 vCPUs (AMD EPYC).", "r²SCAN relaxation of the stack in our DFT code, 10 runs (375 atoms): 256 to 653 s each on 16 vCPUs (AMD EPYC, Intel Xeon)."]}